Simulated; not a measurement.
{"formula": "Sr3Cu2RhO9", "space_group": "P-3m1", "property": "altermagnetism and spin splitting", "method": {"name": "r²SCAN", "program": "dft", "known_error": "Its classing of a given order agreed with a second analysis for all 137 antiferromagnets in our tests, so it is as sure as the calculated order and structure."}, "notes": ["These values belong to the calculated collinear order, which may well not be the real one, and another order would have others.", "In the calculated order, spins are opposed in all of the Cu–Cu pairs at 3.81 Å and in none of the Cu–Rh pairs at 3.92 Å. The real crystal's pattern can be another.", "The remaining notes are on the crystal's structure and ground state.", "r²SCAN can choose the wrong magnetic order, or give one to a crystal that really has none."], "caution": "The crystal's structure or ground state is in some doubt; see the notes after the results.", "values": {"is_altermagnet": false, "largest_spin_moment_within_a_sphere_μB": 1.25}, "structure": {"cell": {"a": 5.476, "c": 6.751}, "sites": [["Sr", "1a", 0, 0, 0], ["Sr", "2d", "1/3", "2/3", 0.3238], ["Cu", "2d", "1/3", "2/3", 0.8426], ["Rh", "1b", 0, 0, 0.5], ["O", "3e", 0.5, 0, 0], ["O", "6i", 0.1655, 0.8345, 0.6636]], "relaxed_in": "r²SCAN", "starting_structure": "a calculated one from the Alexandria database"}, "ground_state": {"method": "r²SCAN", "program": "dft", "energy_above_hull_meV_per_atom": 48, "magnetic_order": "antiferromagnetic"}, "notes_on_the_results": {"notes": ["It isn't an altermagnet, since a translation takes one spin's atoms to the other's, which makes the two spins' bands the same at every k-point. None of the orders that were searched is one.", "The remaining notes are on the crystal's structure and ground state.", "Without a U, the gap in r²SCAN of a compound with moments on an open d shell can be several times too narrow.", "The ground state leaves out spin–orbit coupling, which is strong on Rh, and can change or remove the moments, and with them the order and any gap."]}}